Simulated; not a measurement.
{"formula": "Ca2NiRhGe2", "space_group": "P-4m2", "property": "plasma frequency and Fermi velocity", "method": {"name": "r²SCAN", "program": "The DFT code and BoltzTraP2 26.3.1", "known_error": "In our tests on 28 metals, its plasma frequencies missed the measured ones by 13% in the median and were mostly too high, most of all in the magnets Fe and FeSn, at 1.7 and 2.6 times the measured."}, "notes": ["BoltzTraP2 interpolated the bands from 168 irreducible k-points. The sums over the Fermi surface are at 300 K, without spin–orbit coupling. The plasma frequency is Drude's, unscreened. All electrons are taken to have one mean free path λ, which isn't calculated. Correlations that make electrons heavier are left out.", "These are the figures of the magnetic order that is given, and can change much with that order."], "caution": "The crystal's structure or ground state is in some doubt; see the notes after the results.", "values": {"plasma_frequency_eV": 3.69, "rms_fermi_velocity_1e5_m_per_s": 4.23, "resistivity_times_mean_free_path_1e-16_ohm_m2": 16.0, "lowest_plasma_frequency_eV": 2.96, "highest_plasma_frequency_eV": 4.0, "resistivity_times_mean_free_path_along_best_axis_1e-16_ohm_m2": 13.5, "resistivity_times_mean_free_path_along_worst_axis_1e-16_ohm_m2": 25.5, "spin_polarisation_of_current_percent": 15}, "structure": {"cell": {"a": 4.167, "c": 6.806}, "sites": [["Ca", "2g", 0, 0.5, 0.3227], ["Ni", "1a", 0, 0, 0], ["Rh", "1b", 0.5, 0.5, 0], ["Ge", "2g", 0, 0.5, 0.8044]], "relaxed_in": "r²SCAN", "starting_structure": "a calculated one from the Open Quantum Materials Database"}, "ground_state": {"method": "r²SCAN", "program": "dft", "energy_above_hull_meV_per_atom": 52, "magnetic_order": "ferromagnetic", "kind_of_order_is_decided_in_this_method": false}, "notes_on_the_results": {"notes": ["The plasma frequency is 4.00 eV in the ab plane and 2.96 along c, with a root mean square of 3.69.", "The resistivity times λ is 13.5 × 10⁻¹⁶ Ω m² in the ab plane and 25.5 along c, with a harmonic mean of 16.0.", "The mean plasma frequency is 2.79 eV for the majority spin and 2.41 eV for the minority spin, which add in squares. In these sums the two spins have 0.32 and 0.25 states per eV and atom, with root-mean-square velocities of 4.26 and 4.20 × 10⁵ m/s. With one relaxation time, the current's spin polarisation is 15%, in favour of the majority spin.", "The remaining notes are on the crystal's structure and ground state.", "The magnetic order is undecided, since the lowest states are too close to rank with confidence. DFT often gives a metal weak moments that the real one lacks, so this one's may not be real."]}, "run_times": {"this_property": ["r²SCAN single point with band energies, 3 runs (6 atoms, 784 k-points, spin-polarised): from 19 s (bands at 75 k-points) to 31 s (bands at 320 k-points) on 16 vCPUs (AMD EPYC), summing to 75 s.", "BoltzTraP2, band interpolation and Boltzmann transport, 2 runs (6 atoms, 8 bands): 5 s (75 irreducible k-points) and 5 s (168 irreducible k-points) on 4 vCPUs (Intel Xeon).", "Together these used 21 vCPU-minutes."]}}